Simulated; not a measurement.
{"formula": "ZrP2S7", "space_group": "Fddd", "property": "band gap under pressure", "method": {"name": "r²SCAN+rVV10, from cells of slightly less and more volume with the shape and atoms relaxed, at 0 K", "program": "dft", "known_error": "In our tests of r²SCAN on nine mostly stiff crystals without moments, the gap's dE/d ln V was on average 1.0 eV from the measured one and its dE/dP 7 meV per GPa, though a soft crystal's error per GPa can be many times that."}, "notes": ["The remaining notes are on the crystal's structure and ground state.", "The gap in r²SCAN+rVV10 is typically 20 to 30% too narrow, by our tests."], "structure": {"origin_choice": 2, "cell": {"a": 8.622, "b": 14.912, "c": 29.794}, "sites": [["Zr", "16g", 0.125, 0.125, 0.0152], ["P", "32h", 0.1294, 0.317, 0.182], ["S", "16f", 0.125, 0.4011, 0.125], ["S", "32h", 0.0318, 0.2836, 0.4242], ["S", "32h", 0.0751, 0.0039, 0.9474], ["S", "32h", 0.0889, 0.3441, 0.732]], "relaxed_in": "r²SCAN+rVV10", "starting_structure": "a calculated one from the Materials Project"}, "values": {"gap_slope_with_pressure_meV_per_GPa": null, "gap_slope_with_log_volume_eV": null, "least_direct_gap_slope_with_log_volume_eV": 2.87, "hydrostatic_bulk_modulus_GPa": 17.9}, "ground_state": {"method": "r²SCAN+rVV10", "program": "dft", "energy_above_hull_meV_per_atom": 0, "band_gap_eV": 1.85, "magnetic_order": "none"}, "notes_on_the_results": {"notes": ["With 2% less and more volume (steps of 0.02 in ln V), and the shape and atoms relaxed, the pressure changes by +0.39 and −0.33 GPa, which is a bulk modulus of 17.9 GPa. Each 1% of volume changes a by 0.61%, b by 0.22% and c by 0.17%.", "The r²SCAN+rVV10 gap changes by −44 meV when squeezed and by +29 meV when stretched. Those make no single slope, as the bottom of the conduction bands moves to another k-point when stretched. The squeezed side alone gives a dE/d ln V of 2.19 eV and the stretched side 1.46, and neither counts as a result.", "The least direct gap changes by −57 meV when squeezed and by +58 meV when stretched, so its dE/d ln V is 2.87 eV and its dE/dP is −159.9 meV per GPa."]}, "run_times": {"this_property": ["r²SCAN+rVV10 relaxation in a fixed cell, 8 runs (40 atoms, 48 k-points): from 33 s (4 steps) to 68 s (6 steps) on 16 vCPUs (AMD EPYC), summing to 6.2 min.", "r²SCAN+rVV10 single point with band energies, 3 runs (40 atoms): from 20 s (12 k-points, bands at 24 k-points) to 25 s (15 k-points, bands at 25 k-points) on 16 vCPUs (AMD EPYC), summing to 67 s.", "Together these used 2.0 vCPU-hours."]}}